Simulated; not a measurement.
{"formula": "Hg2TeO5", "space_group": "Pna2_1", "property": "Bader charges", "method": {"name": "r²SCAN, with Bader's analysis of the density", "program": "our DFT code", "known_error": "In our tests on over 100 crystals, our DFT code's and VASP's mean charges of an element differed by 0.01 e in the median, and by about 0.3 e at most, in perchlorates, where our DFT code's match a calculation with all the electrons."}, "notes": ["Sites are numbered by element in the order of the structure's list, and are given only where an element's atoms differ by 0.05 e or more.", "A Bader charge is not an oxidation state: in a salt it's usually smaller, and in an alloy it also counts how the atoms share the space.", "Our own script averages the atoms' charges, and gives any maximum of the density on a bond between two like atoms of a non-metal or metalloid to those atoms.", "The values leave out spin–orbit coupling."], "values": {"mean_charges_e": {"Hg": 1.13, "Te": 3.39, "O": -1.13}, "charges_of_unlike_sites_e": {"O1": -1.07, "O2": -1.08, "O3": -1.24, "O4": -1.12, "O5": -1.13}, "mean_basin_volumes_Å3": {"Hg": 19.2, "Te": 8.7, "O": 12.4}}, "structure": {"cell": {"a": 7.379, "b": 5.918, "c": 10.005}, "sites": [["Hg", "4a", 0.0219, 0.2337, 0], ["Hg", "4a", 0.2334, 0.2216, 0.3398], ["Te", "4a", 0.1366, 0.7424, 0.1667], ["O", "4a", 0.0601, 0.0445, 0.217], ["O", "4a", 0.0935, 0.8433, 0.9836], ["O", "4a", 0.1151, 0.3702, 0.666], ["O", "4a", 0.1666, 0.6553, 0.3493], ["O", "4a", 0.216, 0.4566, 0.1052]], "relaxed_in": "r²SCAN", "starting_structure": "a measured one from the Crystallography Open Database"}, "ground_state": {"method": "r²SCAN", "program": "our DFT code", "energy_above_hull_meV_per_atom": 10, "magnetic_order": "none"}, "notes_on_the_results": {"notes": ["The remaining notes are on the crystal's structure and ground state.", "At its size, the gap in r²SCAN is typically 20 to 40% too narrow, by our tests, and can be under half the real one."]}, "run_times": {"this_property": ["Our DFT code, r²SCAN single point with Bader charges (32 atoms, 90 k-points): 25 s on 16 vCPUs (AMD EPYC)."]}}